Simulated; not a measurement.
{"film": "amorphous In–Ga–Zn oxide (In:Ga:Zn = 2:1:3)", "defect": "one added H", "method": "Plane-wave PAW DFT in VASP 6.6.1, with the potentials In_d, Ga_d_GW, Zn, O and H, at 450 eV, in a periodic amorphous cell of about 72 metal atoms, made self-consistent at the one k-point (¼, ¼, ¼). Each run begins with a rough one in PBEsol, which in a charged cell gives a BRMIX warning, as it starts from neutral atoms. Every run is a single point at a structure that r²SCAN relaxed in our DFT code, in a cell that a learned potential had quenched. A defect's structure is a minimum from a search about one site. It needn't be the lowest there, nor its charge the stable one. The cell has one defect for about 100 O, and a uniform background cancels any charge. Its O are matched to the perfect film's by the least movement, which also names any vacant site, and a distance from the defect is from the nearest of that site and its H. r²SCAN and LAK are meta-GGAs, and HSE06 is a screened hybrid. A shift is a core electron's binding energy, as XPS sees it, less its element's mean in the perfect cell. An initial-state shift has no hole, and is that of the depth of r²SCAN's 1s level, for the metals too. A shift with the hole comes from the cost in total energy of taking an electron from one atom's O 1s, In 3d, Ga 2p or Zn 2p shell and out of the cell, while the valence electrons relax, without spin, and the atoms and the other core electrons are held. That cost less the 1s level's depth is set against its mean over eight O, or two atoms of that metal, drawn at random from the perfect cell, and the difference is added to the initial-state shift. A defect's cell is aligned with the perfect one on the levels of the half of the atoms that lie furthest from the defect. The atoms described are any hydroxyl's O, the nearest metal to any H on metal and, where electrons are trapped, the nearby metal or pair of metals whose spheres gain most s electrons in r²SCAN. Beside an H, those must also match the metals that hold the electrons in our DFT code. If that leaves no O or no metal, the most changed one is added, which is that within 4 Å whose 1s level the defect moves most, up or down. In, Ga and Zn count as bonded to O within 2.65, 2.35 and 2.5 Å, and to H within 2.45, 2.2 and 2.25, and H to O within 1.3.", "film's_making": "The film is modelled by 7 cubic, periodic and stoichiometric cells of 162 atoms, with no surface and no hydrogen of their own. A learned potential cooled each from a melt, at 10 K/ps from 1,900 to 700 K, at no pressure. 3 more of this film's cells were dropped for beginning to crystallise. r²SCAN relaxed the cells to zero pressure, though a cube keeps a shear stress of about 1 GPa, and aged them: it put a vacancy (neutral, and +2) or a proton at each O, or a hydride beside each metal atom, relaxed, undid that and relaxed again, and kept any form that was over 0.04 eV lower with no O–O or metal–metal bond. A wider search can still find lower ones. A sputtered or ALD film isn't made so, and its structure may differ.", "known_errors": "An initial-state shift can have the wrong sign beside a defect: in our first 450 or so defects, r²SCAN's hole added 0.4 to 1.0 eV at a hydroxyl, and took 0.3 to 1.0 eV from a metal with trapped electrons, 0.2 ± 0.1 from a hydride's metal and 0.1 ± 0.2 from an O beside a vacancy. Beside a charged defect that was alone, with no free carriers, the shifts would be roughly 0.2 eV higher for each positive charge and lower for each negative one, which can be 100% of them, and that isn't added. The few drawn atoms leave the zero of the shifts with a hole unsure by about 0.04 eV, or 8% of a shift of 0.5 eV. In five defects' cells, a cutoff of 600 eV or four k-points moved r²SCAN's shifts by at most 0.01 eV, or 2% of their mean size. Between gases, such shifts were within about 5% of those of PySCF with all electrons, though each metal had only two or three gases. No larger cell was tried, and no second code has repeated a film.", "lab_check": "Against hydroxyls' measured O 1s shifts in eight crystalline hydroxides and oxyhydroxides, r²SCAN's were 14% (0.16 eV) off on average, mostly too small, which passes our bar of 25%. LAK's and HSE06's were 12% off. In amorphous InGaZnO₄, ZnGa₂O₄ and ZnAl₂O₄, seven separations of O 1s from a metal's line, less the same in that metal's own oxide, were 92% (0.23 eV) off in r²SCAN, which misses that bar, though the sources themselves scatter by 0.1 to 0.3 eV. The shifts of metal–metal bonds in GaSe and InSe had the right sign and were 33% too small, but are too few for a test. No shift at a vacancy or a hydride was checked.", "series": "XPS shifts: added H atoms in amorphous In–Ga–Zn oxide (In:Ga:Zn = 2:1:3)", "cell": {"name": "cell 3, site 151", "atoms_with_no_defect": "In24 Ga12 Zn36 O90", "side_Å": 12.69, "film's_density_g/cm³": 6.06}, "charge": "−1", "hydrogen_is": "a hydroxyl", "atoms_within_4_Å_of_the_defect_or_described_below,_by_their_numbers_in_this_cell,_xyz_in_Å": "H 162: 0.00 0.00 0.00; O 77: 0.02 -0.71 0.67; O 159: -0.39 1.62 -1.42; Zn 56: -1.57 -0.27 1.92; In 6: 1.82 -0.11 1.74; Zn 65: -0.69 2.41 0.44; O 130: -2.14 1.23 0.79; O 87: 0.63 1.88 1.72; Zn 67: 1.49 1.23 -1.80; O 146: 2.42 1.12 -0.10; In 21: -0.23 -2.64 -0.70; In 12: -2.34 0.50 -1.35; O 151: -2.36 -1.59 -1.25; Zn 68: 1.83 -1.84 -2.38; O 76: 1.59 -0.07 -3.28; O 153: -0.93 -3.43 1.13; O 156: 1.56 -2.05 2.81; O 127: -3.31 -1.14 1.64; O 120: 1.81 -3.44 0.14", "about_this_form": ["In r²SCAN this form's highest filled level lies over the conduction edge or within 0.3 eV of it, so in a larger cell the band may take its electrons.", "Its H is bonded as at charge +1, and metals nearby trap the two further electrons. Except in Ga-rich films with no In, such forms nearly always lie over their site's form at +1 in HSE06, even with the Fermi level at the conduction edge."], "atoms": [{"line": "O 1s of atom 77", "is": "a hydroxyl's O", "neighbours_(and_how_many_O_each_metal_has)": "Zn at 2.07 Å (4 O), In at 2.18 Å (6 O), In at 2.38 Å (5 O); H at 0.972 Å", "from_the_defect_Å": 0.97, "in_the_perfect_film": "Zn at 1.98 Å (4 O), In at 2.10 Å (6 O), In at 2.12 Å (5 O)", "moved_from_there_Å": 0.19, "initial-state_shift_in_r²SCAN_eV": 0.97, "of_which_the_change_from_the_perfect_film_eV": 1.49, "shift_with_the_hole_eV": {"r²SCAN": 1.41, "LAK": 1.55, "HSE06": 1.35}}, {"line": "In 3d of atom 21", "is": "a metal with a share of the trapped electrons", "neighbours": "O at 2.12, 2.28, 2.34, 2.38 and 2.43 Å; nearest metal Zn at 2.77 Å", "from_the_defect_Å": 2.74, "in_the_perfect_film": "O at 2.09, 2.12, 2.12, 2.16 and 2.22 Å; nearest metal Zn at 3.14 Å", "moved_from_there_Å": 0.44, "s_electrons_gained_in_r²SCAN": 0.13, "initial-state_shift_in_r²SCAN_eV": 0.0, "of_which_the_change_from_the_perfect_film_eV": 0.18, "shift_with_the_hole_eV": {"r²SCAN": -0.82, "LAK": -0.85, "HSE06": -0.99}}, {"line": "Zn 2p of atom 68", "is": "a metal with a share of the trapped electrons", "neighbours": "O at 2.01, 2.05 and 2.09 Å; nearest metal In at 2.77 Å", "from_the_defect_Å": 3.52, "in_the_perfect_film": "O at 1.94, 1.95, 2.01 and 2.14 Å; nearest metal Zn at 2.74 Å", "moved_from_there_Å": 0.27, "s_electrons_gained_in_r²SCAN": 0.06, "initial-state_shift_in_r²SCAN_eV": 0.38, "of_which_the_change_from_the_perfect_film_eV": 0.33, "shift_with_the_hole_eV": {"r²SCAN": -0.36, "LAK": -0.47, "HSE06": -0.48}}], "other_atoms_within_4_Å": {"columns": "the atom (and its neighbours), its distance from the defect in Å, its initial-state shift in r²SCAN, and the change in that from the perfect film, in eV", "rows": ["O 159 (In2Zn2) 2.18 0.20 0.18", "Zn 56 (4 O) 2.49 -0.05 0.22", "In 6 (6 O) 2.52 0.30 0.22", "Zn 65 (4 O) 2.55 0.02 0.20", "O 130 (In2Zn2) 2.59 -0.13 0.09", "O 87 (In3Zn) 2.62 0.03 -0.05", "Zn 67 (4 O) 2.64 -0.03 0.20", "O 146 (In2Zn2) 2.67 -0.22 -0.24", "In 12 (6 O) 2.75 0.14 0.00", "O 151 (In3Ga, was In3) 3.11 -0.20 -0.17", "O 76 (InZn3, was InZn2) 3.65 0.04 0.13", "O 153 (InZn2) 3.73 -0.70 -0.37", "O 156 (In2Zn2) 3.82 -0.23 -0.04", "O 127 (GaZn3) 3.86 -0.24 -0.20", "O 120 (In2Zn2, was In2Zn) 3.89 -0.32 -0.57"]}, "initial-state_shifts_in_r²SCAN_of_the_cell's_89_O_other_than_a_hydroxyl's": {"mean_change_from_the_perfect_film_of_the_10_within_4_Å_eV": -0.12, "greatest_eV": {"here": 0.83, "at_the_same_sites_in_the_perfect_film": 0.71}, "number_over_+0.8_eV": {"here": 1, "at_the_same_sites_in_the_perfect_film": 0}}, "rough_addition_to_the_shifts_beside_the_defect_if_it_were_alone,_with_no_background_or_free_carriers,_as_a_point_charge_in_the_film's_calculated_static_permittivity_eV": -0.19, "mean_seconds_for_one_hole_on_16_vCPUs,_with_the_last_two_starting_from_r²SCAN's_orbitals": {"the start in PBEsol": 234, "r²SCAN": 427, "LAK": 654, "HSE06": 2902}, "run_times": ["r²SCAN ground state, with core levels and field gradients, in VASP, 2 runs (162 to 163 atoms): 637 to 853 s each on 16 vCPUs (AMD EPYC, Intel Xeon).", "single points with a core hole in r²SCAN, then LAK, then HSE06, in VASP, 3 runs (163 atoms): 3,894 to 4,383 s each on 16 vCPUs (AMD EPYC, Intel Xeon).", "LAK ground state, with core levels and field gradients, in VASP (163 atoms): 748 s on 16 vCPUs (AMD EPYC).", "HSE06 ground state, with core levels and field gradients, in VASP (163 atoms): 2,914 s on 16 vCPUs (AMD EPYC)."]}